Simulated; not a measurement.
{"formula": "K3Sr2PaO6", "space_group": "C2/m", "property": "refractive index and optical absorption", "method": {"name": "r²SCAN by independent particles, moved to HSE06's gap, without excitons, local fields, phonons or spin–orbit coupling", "program": "dft", "known_error": "In our tests on 54 crystals with direct gaps over 1.2 eV, it missed the refractive index measured below the gap by 3% on average, while Abbe numbers were about a quarter too high, and absorption near the edge was often only half the measured."}, "notes": ["If p, d or f levels of Pa form a band edge, spin–orbit coupling mixes them, which can brighten a weak or forbidden transition, though not one that parity forbids, and can shrink the spread between polarisations. r²SCAN misplaces the f levels of Pa, so the transitions from or to them are unreliable.", "The onsets share the error of HSE06's gap. In our three tests on gaps that end in an empty f level, HSE06 without spin–orbit coupling lay 0 to 1.1 eV above the measured optical gap.", "Coordinates of k are in the reciprocal axes of the conventional cell.", "The remaining notes are on the crystal's structure and ground state.", "Few compounds of Pa have been made, so a missing competing phase is likelier than usual.", "Where empty 5f levels set the gap, that in r²SCAN can be far narrower than a hybrid functional's, and we haven't tested it against measurement.", "With spin–orbit coupling a gap in r²SCAN is usually too narrow, so it needn't be nearer the real one than the gap without."], "caution": "Some of these results are doubtful; see the notes after them.", "values": {"refractive_index_at_long_wavelengths": 1.76, "electronic_permittivity": 3.08, "refractive_index_at_589_nm": 1.78, "refractive_index_at_589_nm_by_polarisation": {"perpendicular to the ab plane": 1.75, "along b": 1.79, "along a": 1.8}, "birefringence_at_long_wavelengths": 0.044, "birefringence_at_589_nm": 0.047, "abbe_number": 44, "onset_of_direct_absorption_at_1_per_μm_eV": 5.44, "onset_above_band_gap_eV": 0.04, "onset_of_direct_absorption_at_10_per_μm_eV": 6.25, "direct_absorption_at_589_nm_per_μm": 0, "efficiency_of_an_ideal_solar_cell_0.5_μm_thick_by_direct_absorption_percent": 0.0}, "structure": {"cell": {"a": 6.317, "b": 10.929, "c": 6.547, "beta": 108.88}, "sites": [["K", "2a", 0, 0, 0], ["K", "4g", 0, 0.3315, 0], ["Sr", "4h", 0, 0.1666, 0.5], ["Pa", "2d", 0, 0.5, 0.5], ["O", "4i", 0.271, 0, 0.6928], ["O", "8j", 0.2121, 0.3527, 0.6945]], "relaxed_in": "r²SCAN", "starting_structure": "a calculated one from the Alexandria database"}, "ground_state": {"method": "r²SCAN", "program": "dft", "energy_above_hull_meV_per_atom": 0, "magnetic_order": "none"}, "notes_on_the_results": {"notes": ["Every transition is moved up by 1.45 eV, which makes the least direct gap 5.42 eV, as in HSE06. The band gap in HSE06 is 5.40 eV, and without phonons nothing is absorbed between the two.", "The transition across r²SCAN's least direct gap, at a point near k = (0.7, 0, −0.26), is weak: its Kane energy 2|p|²/m is 0.03 eV, as a mean over polarisations. The first transition at that point whose mean Kane energy is 1 eV or more lies 2.55 eV higher.", "Some polarisation reaches 1 per μm at 5.42 eV, but from 5.69 to 5.88 eV none does, and only at 5.93 eV do they all. The first polarisation lies at 6° from a and the last at 54° from c, 49° apart. In between, the strongest absorption falls back to 0.28 per μm, at 5.76 eV.", "Up to 12 eV, the mean ε₂, smoothed by 0.1 eV, has peaks of 2.4 at 6.7 eV, 2.7 at 7.3 eV, 4.1 at 8.3 eV and 3.5 at 11.4 eV.", "Spin–orbit coupling, which is left out, narrows the least direct gap by 0.23 eV, and may move the onsets by as much.", "A weaker band lies below the main absorption, and the onset at 1 per μm may be either's."]}, "run_times": {"this_property": ["HSE06 single point with band energies (12 atoms, 3×3×3 k-mesh, bands at 7 k-points): 52 s on 16 vCPUs (AMD EPYC).", "r²SCAN single point with independent-particle optics (12 atoms, 84 k-points, 113 bands, k·p interpolation between the k-points): 53 s on 4 vCPUs (AMD EPYC).", "r²SCAN single point with independent-particle optics (12 atoms, 84 k-points, 1 k-point for the optics, 46 empty bands): 19 s on 4 vCPUs (AMD EPYC).", "Together these used 19 vCPU-minutes."]}}